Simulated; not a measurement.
{"material": "amorphous SiO₂/largely crystalline HfO₂ with an oxide layer of 50% P and 50% V, at 10.9×10¹⁴ cations/cm²", "family": "thinner and thicker dipole layers between amorphous silica and largely crystalline hafnia", "design": {"dopant": "P", "codopant": "V", "share": 50, "cations": 12}, "added_cations_1e14_per_cm2": {"P": 5.44, "V": 5.44}, "method": "Learned potentials made this structure. NEP89 quenched the two films, and PET-MAD relaxed them, and then, with every mass set to 25 u, melted the middle of the stack at 5000 K, held it at 3200 K for 4.5 ps, cooled it to 1400 K in 9 ps and then to 100 K, and relaxed it. r²SCAN at 500 eV (PAW, Γ point, dipole correction) then relaxed it for up to 12 steps, towards 0.12 eV/Å. Atoms tagged 0 stayed where the potentials put them, and those tagged 2 moved as one body. The undoped stacks' and crystalline oxides' values were calculated beforehand in the DFT code, with the same PAW files. A threshold shift is the vacuum step of a blank, which is the same stack with a layer of HfO₂, less this stack's. In trials with P alone, at eight cations a cell, no chain of bonds joined the silica to the hafnia in 3 of 16 cells. The shift of such a cell is that of two separate faces with the oxide between them, and not of a bonded gate stack. The blank's layer has as many cations as this one. What HSE06 adds to the blank is taken from a blank with eight. No cell was tested for whether bonds still join the silica to the hafnia.", "check_against_measurements": "At this dose the method failed its check. With La, Al and Y, mean shifts from the blank were 0.37 V off, where predicting no shift gives 0.29, though the three came out in the measured order. From the stack with no layer, which wasn't the check's zero, they were 0.20 V off. The measured values were interpolated or scaled from other doses, and the other elements and quantities are unchecked at this one. No measured shift was compared for P. No measured shift was compared for V.", "limits": "There is no silicon channel, gate metal or fixed charge, and the layer was put at the interface by hand. The potentials have no explicit long-range electrostatics. PET-MAD's energies favour large dipoles more than r²SCAN's do, so it probably exaggerates differences between layers. The slab's free faces can set its gap. The melt's height is fixed by an assumed volume for each oxide, which the added thickness mostly repeats.", "note": "This is one small glass. Its step scatters from glass to glass by 0.6 to 1.2 V, depending on the layer, so only the mean of many is a prediction. A state's shares are as the DFT code divides it among the atoms, and another division would give other shares.", "zero_of_the_shifts": "The blank only adds HfO₂ to HfO₂, which should shift nothing, yet its vacuum step lies 0.41 ± 0.05 V from that of the stack with no layer, for an unknown cause. So the zero of these shifts is unsure by about that much, and those from the blank were mostly more negative than the measured ones.", "r2SCAN": {"vacuum_step_hafnia_less_silica_eV": -0.293, "slab_gap_eV": 0.966, "highest_filled_state_shares": {"Si": 0.0, "O": 0.95, "Hf": 0.05, "P": 0.0, "V": 0.0}, "lowest_empty_state_shares": {"Si": 0.02, "O": 0.28, "Hf": 0.0, "P": 0.0, "V": 0.69}, "threshold_shift_V": -1.37, "largest_force_left_eV_per_angstrom": 0.464, "dopants": {"P": {"effective_coordination_number": 3.85, "oxygen_bond_angstrom": 1.534, "share_of_its_oxygens_on_Si": 0.13, "share_of_its_oxygens_on_Hf": 0.57}, "V": {"effective_coordination_number": 3.75, "oxygen_bond_angstrom": 1.71, "share_of_its_oxygens_on_Si": 0.26, "share_of_its_oxygens_on_Hf": 0.39}}, "Si_O_Si_bridges": 43, "oxygens_on_one_Si": 10, "O_O_bonds": 0}, "structure_from_the_learned_potentials": {"cell_angstrom": [10.5, 10.5, 32.0], "elements": "Si O O Si O O O O O O O O O O Si O O O O Si O Si O Si O O O Si O O Si O Si Si O O O O O Si O O Si Si Si Si Si O O O O O O Si Si O O O Si Si Si Si O O O O O O Si Si O O O O O Hf O O Hf Hf O O O Hf Hf O Hf O Hf O O Hf O O O O O O O O O O Hf Hf O Hf O Hf Hf Hf O O Hf O O O O O O O O Hf O O O O O O Hf O O Hf O Hf Hf O Hf O Hf Hf Hf O O O O O O O O P O O P V O O O P O O O O V O V O V P O O O P O V O O O O O V P O O O O O", "tags": "011000001100101101111111010100100110011011101011111001101100001100000110122221121212221222111222221221211121111121112211121121211222111122212122111111111111111111111111111111111111111111", "positions_angstrom": [[5.218, 5.362, 7.923], [2.194, 9.288, 12.943], [8.39, 3.885, 9.296], [4.324, 3.213, 6.034], [1.137, 1.319, 5.85], [6.629, 0.207, 6.052], [0.399, 10.289, 8.004], [4.559, 6.758, 7.364], [0.515, 4.447, 9.43], [4.3, 2.528, 11.442], [2.836, 3.386, 5.392], [2.194, 7.564, 6.58], [0.87, 8.075, 9.828], [7.838, 1.337, 8.169], [1.009, 2.939, 9.129], [9.47, 6.293, 10.095], [4.456, 1.588, 6.163], [9.166, 9.414, 9.835], [5.685, 6.555, 11.711], [7.782, 1.365, 12.25], [5.326, 5.653, 9.475], [4.56, 9.666, 9.304], [3.696, 10.204, 10.611], [5.23, 3.508, 15.258], [0.028, 6.51, 5.431], [8.755, 0.063, 12.316], [10.154, 7.907, 7.585], [0.156, 7.084, 10.953], [5.563, 3.87, 5.158], [4.366, 4.037, 7.456], [1.61, 5.236, 13.129], [4.326, 9.26, 6.211], [7.028, 4.199, 5.86], [9.541, 5.019, 9.074], [10.033, 8.173, 11.991], [3.38, 8.829, 8.576], [7.637, 2.713, 6.068], [5.718, 8.722, 9.978], [6.466, 9.133, 16.11], [1.472, 2.885, 6.128], [3.452, 7.43, 10.955], [7.569, 8.384, 11.772], [6.065, 8.121, 11.471], [0.607, 7.782, 6.262], [2.939, 3.391, 11.313], [0.201, 0.11, 6.383], [8.921, 9.212, 11.459], [3.434, 4.876, 10.889], [2.051, 3.736, 12.622], [8.161, 2.504, 13.335], [3.572, 0.746, 13.162], [1.792, 2.91, 7.72], [9.182, 0.542, 6.071], [4.452, 6.07, 10.767], [8.562, 2.253, 9.325], [9.522, 5.233, 7.481], [6.199, 0.924, 12.448], [2.132, 2.592, 10.197], [10.381, 8.952, 8.817], [7.81, 1.194, 6.568], [5.103, 0.162, 6.604], [3.623, 8.076, 7.15], [10.174, 2.017, 9.21], [7.89, 1.85, 10.719], [5.194, 0.178, 8.212], [0.514, 9.245, 5.547], [6.644, 5.122, 7.155], [0.252, 3.848, 5.655], [9.777, 5.136, 5.894], [4.816, 1.718, 12.724], [9.089, 1.555, 15.764], [8.309, 4.967, 5.172], [9.281, 2.12, 21.569], [5.46, 8.486, 25.017], [5.461, 5.767, 24.833], [1.963, 7.022, 26.415], [1.962, 5.768, 24.833], [9.192, 4.195, 15.532], [8.903, 5.915, 22.648], [5.458, 1.766, 26.406], [7.25, 9.653, 23.148], [3.708, 0.473, 26.771], [7.07, 1.696, 22.746], [7.209, 9.604, 25.303], [0.21, 4.359, 25.321], [1.957, 3.241, 25.024], [0.495, 1.068, 16.513], [7.207, 2.914, 26.841], [8.957, 1.766, 26.409], [8.96, 3.245, 25.028], [3.777, 0.975, 19.98], [0.691, 4.875, 16.45], [7.399, 4.431, 23.056], [7.209, 8.168, 26.837], [1.953, 0.518, 24.82], [8.964, 5.773, 24.839], [8.957, 0.519, 24.82], [1.962, 8.488, 25.017], [1.336, 10.111, 20.713], [0.208, 2.913, 26.842], [5.458, 0.516, 24.819], [9.114, 7.521, 21.578], [3.71, 4.356, 25.313], [1.852, 9.398, 22.434], [10.289, 0.941, 18.361], [1.989, 5.652, 22.673], [3.711, 8.17, 26.836], [10.212, 10.082, 19.682], [5.509, 5.438, 22.631], [7.548, 3.119, 21.26], [0.1, 9.966, 23.199], [3.699, 4.645, 23.261], [5.461, 7.02, 26.416], [1.488, 7.508, 22.386], [0.958, 2.947, 16.359], [3.73, 9.794, 23.158], [7.207, 0.472, 26.776], [3.713, 5.725, 26.788], [0.432, 6.972, 16.668], [7.956, 6.255, 18.999], [4.266, 10.403, 15.486], [3.711, 9.605, 25.299], [4.287, 2.05, 22.218], [1.951, 4.9, 20.776], [7.211, 5.725, 26.793], [6.956, 6.904, 22.723], [8.961, 8.491, 25.025], [2.487, 0.83, 17.37], [8.857, 0.585, 22.686], [5.46, 3.24, 25.022], [0.218, 5.726, 26.796], [1.957, 1.766, 26.408], [0.168, 4.92, 23.14], [5.457, 0.446, 22.743], [7.323, 8.397, 21.371], [8.636, 10.044, 20.929], [0.212, 9.607, 25.301], [0.205, 0.472, 26.776], [8.963, 7.023, 26.421], [4.995, 9.999, 19.289], [7.21, 4.359, 25.318], [6.134, 1.798, 20.27], [3.708, 2.914, 26.837], [0.215, 8.169, 26.835], [5.206, 0.916, 17.776], [6.892, 8.877, 18.998], [4.96, 5.108, 15.031], [5.093, 2.844, 13.812], [3.666, 6.123, 19.393], [1.999, 0.418, 13.284], [8.623, 7.807, 16.761], [1.87, 4.841, 18.248], [10.133, 8.183, 17.039], [3.454, 8.952, 11.807], [1.595, 0.559, 14.717], [4.309, 8.881, 17.689], [1.183, 0.982, 12.212], [8.659, 4.858, 19.211], [5.635, 4.103, 21.202], [6.701, 3.198, 15.805], [1.058, 6.094, 11.84], [3.647, 3.599, 19.48], [4.898, 8.849, 16.108], [5.773, 7.049, 20.432], [8.327, 2.884, 15.112], [7.713, 3.665, 19.179], [4.559, 2.395, 20.572], [4.256, 7.144, 20.438], [0.012, 9.454, 16.319], [6.033, 6.836, 17.234], [10.192, 8.427, 18.585], [3.697, 6.038, 14.987], [8.913, 4.869, 20.803], [7.29, 7.521, 17.929], [5.006, 8.854, 12.535], [2.73, 5.611, 16.024], [9.807, 4.795, 18.261], [3.684, 8.513, 20.15], [4.244, 7.469, 15.074], [3.955, 1.149, 16.691], [2.707, 4.81, 19.456], [3.087, 5.967, 13.54], [0.702, 5.2, 14.399], [4.074, 2.835, 16.169], [5.747, 9.779, 21.144], [3.89, 6.65, 21.854]]}, "structure_after_r2SCAN": {"cell_angstrom": [10.5, 10.5, 32.0], "elements": "Si O O Si O O O O O O O O O O Si O O O O Si O Si O Si O O O Si O O Si O Si Si O O O O O Si O O Si Si Si Si Si O O O O O O Si Si O O O Si Si Si Si O O O O O O Si Si O O O O O Hf O O Hf Hf O O O Hf Hf O Hf O Hf O O Hf O O O O O O O O O O Hf Hf O Hf O Hf Hf Hf O O Hf O O O O O O O O Hf O O O O O O Hf O O Hf O Hf Hf O Hf O Hf Hf Hf O O O O O O O O P O O P V O O O P O O O O V O V O V P O O O P O V O O O O O V P O O O O O", "tags": "011000001100101101111111010100100110011011101011111001101100001100000110122221121212221222111222221221211121111121112211121121211222111122212122111111111111111111111111111111111111111111", "positions_angstrom": [[5.218, 5.362, 7.923], [2.17, 9.148, 12.9], [8.405, 3.876, 9.287], [4.324, 3.213, 6.034], [1.137, 1.319, 5.85], [6.629, 0.207, 6.052], [0.399, 10.289, 8.004], [4.559, 6.758, 7.364], [0.536, 4.435, 9.424], [4.25, 2.488, 11.579], [2.836, 3.386, 5.392], [2.194, 7.564, 6.58], [0.874, 8.066, 9.826], [7.838, 1.337, 8.169], [1.02, 2.922, 9.138], [9.498, 6.274, 10.106], [4.456, 1.588, 6.163], [9.161, 9.395, 9.823], [5.708, 6.498, 11.708], [7.793, 1.347, 12.26], [5.301, 5.632, 9.475], [4.579, 9.642, 9.297], [3.732, 10.18, 10.607], [5.289, 3.381, 15.38], [0.028, 6.51, 5.431], [8.75, 0.038, 12.287], [10.154, 7.907, 7.585], [0.179, 7.072, 10.971], [5.563, 3.87, 5.158], [4.366, 4.037, 7.456], [1.591, 5.198, 13.189], [4.326, 9.26, 6.211], [7.028, 4.199, 5.86], [9.561, 5.008, 9.078], [10.054, 8.173, 11.988], [3.38, 8.829, 8.576], [7.637, 2.713, 6.068], [5.725, 8.687, 9.975], [6.604, 8.81, 15.595], [1.472, 2.885, 6.128], [3.484, 7.407, 10.977], [7.593, 8.33, 11.742], [6.091, 8.061, 11.461], [0.607, 7.782, 6.262], [2.904, 3.35, 11.365], [0.201, 0.11, 6.383], [8.928, 9.185, 11.452], [3.445, 4.821, 10.928], [1.946, 3.698, 12.616], [8.224, 2.435, 13.368], [3.61, 0.498, 13.1], [1.792, 2.91, 7.72], [9.182, 0.542, 6.071], [4.453, 6.019, 10.795], [8.564, 2.244, 9.338], [9.522, 5.233, 7.481], [6.212, 0.91, 12.463], [2.147, 2.562, 10.199], [10.381, 8.952, 8.817], [7.81, 1.194, 6.568], [5.103, 0.162, 6.604], [3.623, 8.076, 7.15], [10.177, 2.008, 9.223], [7.876, 1.857, 10.73], [5.194, 0.178, 8.212], [0.514, 9.245, 5.547], [6.644, 5.122, 7.155], [0.252, 3.848, 5.655], [9.777, 5.136, 5.894], [4.797, 1.611, 12.803], [9.211, 1.395, 15.79], [8.309, 4.967, 5.172], [9.482, 1.322, 21.32], [5.652, 7.98, 25.127], [5.653, 5.261, 24.943], [2.155, 6.516, 26.524], [2.154, 5.262, 24.943], [9.32, 4.033, 15.6], [9.093, 5.338, 22.771], [5.65, 1.26, 26.516], [7.442, 9.132, 23.266], [3.9, -0.033, 26.881], [7.315, 1.184, 22.791], [7.401, 9.098, 25.413], [0.402, 3.853, 25.43], [2.149, 2.735, 25.134], [0.641, 0.887, 16.595], [7.398, 2.408, 26.95], [9.148, 1.26, 26.519], [9.151, 2.739, 25.138], [3.951, 0.424, 20.102], [0.859, 4.68, 16.566], [7.593, 3.865, 23.154], [7.4, 7.662, 26.946], [2.145, 0.012, 24.929], [9.155, 5.266, 24.949], [9.148, 0.013, 24.93], [2.153, 7.982, 25.126], [1.518, 9.84, 20.873], [0.399, 2.407, 26.952], [5.65, 0.009, 24.929], [9.323, 6.937, 21.764], [3.901, 3.85, 25.423], [2.038, 9.005, 22.54], [10.488, 0.867, 18.427], [2.207, 5.218, 22.742], [3.903, 7.664, 26.945], [10.349, 10.184, 19.938], [5.708, 4.852, 22.748], [7.718, 2.572, 21.285], [0.268, 9.448, 23.322], [3.87, 4.181, 23.345], [5.652, 6.514, 26.525], [1.842, 7.091, 22.452], [1.083, 2.767, 16.283], [3.928, 9.331, 23.261], [7.398, -0.034, 26.886], [3.905, 5.219, 26.898], [0.567, 6.761, 17.12], [8.369, 5.812, 19.134], [4.5, 10.446, 15.495], [3.902, 9.099, 25.409], [4.51, 1.531, 22.318], [2.195, 4.543, 20.81], [7.402, 5.219, 26.903], [7.096, 6.342, 22.771], [9.152, 7.985, 25.135], [2.64, 0.646, 17.403], [9.017, 0.007, 22.794], [5.652, 2.734, 25.131], [0.41, 5.22, 26.906], [2.148, 1.26, 26.517], [0.407, 4.438, 23.221], [5.658, -0.096, 22.838], [7.548, 7.847, 21.473], [8.844, 9.414, 21.1], [0.403, 9.1, 25.411], [0.397, -0.034, 26.886], [9.154, 6.517, 26.531], [5.313, 9.559, 19.338], [7.401, 3.853, 25.428], [6.323, 1.22, 20.326], [3.899, 2.408, 26.946], [0.406, 7.663, 26.945], [5.359, 0.674, 17.946], [7.147, 8.552, 19.064], [5.016, 4.973, 15.049], [4.951, 2.625, 14.007], [4.044, 5.518, 19.379], [2.015, 0.274, 13.304], [8.805, 7.675, 16.974], [2.14, 4.391, 18.278], [10.317, 8.056, 17.325], [3.491, 8.94, 11.818], [1.68, 0.35, 14.746], [4.767, 8.67, 17.544], [1.21, 0.905, 12.262], [8.921, 4.355, 19.319], [5.869, 3.541, 21.27], [6.809, 3.085, 15.783], [1.062, 6.095, 11.903], [3.771, 3.037, 19.609], [5.067, 8.772, 15.896], [6.151, 6.555, 20.274], [8.451, 2.737, 15.162], [7.894, 3.228, 19.227], [4.724, 1.831, 20.656], [4.635, 6.605, 20.358], [0.242, 9.227, 16.462], [6.416, 6.502, 17.292], [10.307, 8.489, 18.809], [3.748, 5.897, 15.012], [9.155, 4.263, 20.914], [7.59, 7.108, 18.147], [5.046, 8.791, 12.538], [2.812, 5.474, 16.08], [10.072, 4.242, 18.374], [4.043, 7.945, 19.977], [4.243, 7.342, 15.066], [4.153, 1.019, 16.849], [2.953, 4.337, 19.505], [3.131, 5.801, 13.571], [0.75, 5.189, 14.508], [4.269, 2.755, 16.463], [5.922, 9.212, 21.262], [4.282, 6.143, 21.79]]}, "run_times": ["melt and quench of 2 cells with the learned potential PET-MAD, 64 runs (186 atoms): 2,482 to 6,458 s each on 4 vCPUs (AMD EPYC, Intel Xeon).", "r²SCAN relaxation, 127 runs (186 atoms): 178 to 1,046 s each on 16 vCPUs (AMD EPYC, Intel Xeon).", "HSE06 single point, 4 runs (186 atoms): 775 to 1,343 s each on 16 vCPUs (AMD EPYC, Intel Xeon)."]}